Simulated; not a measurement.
{"formula": "Pd2Au3Bi4", "space_group": "C2/m", "property": "relaxed structure and formation energy", "method": {"name": "r²SCAN", "program": "dft", "known_error": "On compounds other than oxides and halides in our tests, it missed measured formation enthalpies by 0.06 eV per atom and volumes by 1.6% on average. Its competing phases and elements may have used any of our builds. Put on one zero, their energies agreed within 0.13 meV per atom in nine of ten, but about one magnetic run in fifty ended in another state."}, "notes": ["The values with spin–orbit coupling rest on a further run, with no atom moved. All the others leave it out. In our tests on four compounds of Pb, formation energies lay 0.12 eV per atom below measured enthalpies on average without the coupling, and 0.03 below with it.", "The hull is built from a list of measured and predicted phases of these elements, in the same method. Most of those were relaxed by a learned potential and then loosely by DFT, which in a few left the potential's cell as it was.", "In our tests the cohesive energies of 22 transition metals missed by 0.4 eV per atom on average, and a compound carries its elements' errors in proportion.", "Without spin–orbit coupling, which lowers free atoms of Tl, Pb, Bi and Po, the cohesive energy is too high.", "The states at the Fermi level are averaged over about 0.1 eV.", "A label such as Au1 counts that element's sites, in the structure's order.", "The formation energy is relative to fcc Pd (ferromagnetic in r²SCAN, unlike the real metal; the moments lower that metal by about 10 meV per Pd atom), fcc Au and rhombohedral Bi.", "Our list of phases has no other structure of this formula, so none was compared."], "values": {"formation_energy_eV_per_atom": -0.07, "energy_above_hull_meV_per_atom": 90, "cohesive_energy_eV_per_atom": 3.14, "band_gap_eV": 0.0, "states_at_fermi_level_per_eV_per_atom": 0.38, "unenhanced_sommerfeld_coefficient_mJ_per_K2_per_mol_of_atoms": 0.9, "density_g_per_cm3": 13.04, "volume_Å3_per_atom": 23.2, "magnetic_order": "none", "formation_energy_with_spin_orbit_eV_per_atom": -0.019, "band_gap_with_spin_orbit_eV": 0.0, "states_at_fermi_level_with_spin_orbit_per_eV_per_atom": 0.42, "dimensions_of_bonding": 3, "is_polar": false, "nearest_neighbours_Å": {"Pd–Au": 2.82, "Pd–Bi": 2.85, "Au–Bi": 2.92}, "neighbours": {"Pd": "4 Au (2 at 2.82 and 2 at 2.83 Å) and 5 Bi at 2.85 to 2.96 Å", "Au1": "4 Pd at 2.82 Å, 2 Au at 3.04 Å and 6 Bi (4 at 3.15 and 2 at 3.30 Å)", "Au2": "2 Pd at 2.83 Å, 7 Bi at 2.92 to 3.39 Å and 2 Au at 2.97 and 3.04 Å", "Bi1": "3 Pd (2 at 2.85 and 1 at 2.92 Å), 4 Au (1 at 3.26, 1 at 3.30 and 2 at 3.39 Å) and 2 Bi at 3.35 Å", "Bi2": "6 Au (2 at 2.92, 2 at 3.15 and 2 at 3.37 Å) and 2 Pd at 2.93 and 2.96 Å"}, "shortest_distances_of_other_pairs_Å": {"Pd–Pd": 3.66}, "lowest_mixture_of_other_formulas": [{"formula": "PdAuBi2", "space_group": "P-3m1", "share_of_atoms": 0.889, "formation_energy_eV_per_atom": -0.18, "structure_is_from": "OQMD"}, {"formula": "Au", "share_of_atoms": 0.111}], "energy_above_that_mixture_meV_per_atom": 90}, "structure": {"cell": {"a": 15.526, "b": 4.286, "c": 6.703, "beta": 110.58}, "sites": [["Pd", "4i", 0.3902, 0, 0.0449], ["Au", "2a", 0, 0, 0], ["Au", "4i", 0.0926, 0, 0.6688], ["Bi", "4i", 0.227, 0, 0.1672], ["Bi", "4i", 0.421, 0, 0.6374]], "relaxed_in": "r²SCAN", "before_relaxation": {"source": "a calculated one from the Alexandria database", "space_group": "C2/m", "cell": {"a": 15.46, "b": 4.288, "c": 6.868, "beta": 110.83}, "sites": [["Pd", "4i", 0.3875, 0, 0.0389], ["Au", "2a", 0, 0, 0], ["Au", "4i", 0.092, 0, 0.6707], ["Bi", "4i", 0.2315, 0, 0.1791], ["Bi", "4i", 0.422, 0, 0.6452]]}}, "notes_on_the_results": {"notes": ["DFT reaches this structure both by itself and after a learned potential has taken the relaxation's first steps. No distortion of lower symmetry was looked for, except any that an order of spins or orbitals brings, so the crystal may be unstable against one.", "No lower state came from starting with parallel or opposed spins."]}, "run_times": {"relaxation_and_ground_state": ["The learned potential PET-MAD, first guess at the structure, which DFT may not use (9 atoms): 19 s on 4 vCPUs (AMD EPYC).", "r²SCAN single point, 5 runs (9 atoms): from 12 s (192 k-points, light settings) to 16 s (48 k-points, spin-polarised) on 4 vCPUs (AMD EPYC), summing to 70 s.", "r²SCAN single point, 9 runs: from 8 s (9 atoms, 160 k-points, spin-polarised, light settings) to 36 s (18 atoms, 96 k-points, spin-polarised, light settings) on 16 vCPUs (AMD EPYC), summing to 2.5 min.", "r²SCAN relaxation, 2 runs (9 atoms): 8 s (80 k-points, 6 steps) and 21 s (200 k-points, 8 steps) on 16 vCPUs (AMD EPYC).", "r²SCAN single point with band energies (9 atoms, 243 k-points, bands at 296 k-points): 16 s on 16 vCPUs (AMD EPYC).", "r²SCAN single point with density of states (9 atoms, 135 k-points, 1,080-point k-mesh for the density of states): 11 s on 16 vCPUs (AMD EPYC).", "r²SCAN+SOC single point with density of states (9 atoms, 135 k-points, 1,080-point k-mesh for the density of states): 51 s on 16 vCPUs (AMD EPYC).", "Together these used 74 vCPU-minutes."]}}